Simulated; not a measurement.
{"formula": "Sr3Ga4O9", "space_group": "P-1", "property": "point defect", "of": {"defect": "Sr vacancy", "site": ["Sr", "2i", 0.1855, 0.5684, 0.177]}, "method": {"name": "r²SCAN supercell at one k-point, searched from several starting structures in PBEsol, corrected for its size, and set against HSE06's band edges", "program": "VASP 6.6.1, with our DFT code for the band edges and the permittivity, and pydefect 0.10.1 for the correction"}, "notes": ["Only the nearest neighbours are listed, so longer bonds may be left out. An element's sites are numbered in the order in which the structure lists them.", "The remaining notes are on the crystal's structure and ground state.", "The gap in r²SCAN is typically 20 to 30% too narrow, by our tests."], "caution": "Some of these results are doubtful; see the notes after them.", "values": {"stable_charges": null, "transition_levels": null, "formation_energy_with_fermi_level_at_valence_band_top_eV": null, "formation_energy_with_fermi_level_in_mid_gap_eV": null}, "structure": {"cell": {"a": 6.752, "b": 8.037, "c": 9.721, "alpha": 85.1, "beta": 72.56, "gamma": 74.36}, "sites": [["Sr", "2i", 0.0587, 0.0521, 0.1889], ["Sr", "2i", 0.1855, 0.5684, 0.177], ["Sr", "2i", 0.3132, 0.2148, 0.4605], ["Ga", "2i", 0.2511, 0.7496, 0.4434], ["Ga", "2i", 0.3355, 0.5515, 0.7336], ["Ga", "2i", 0.3906, 0.1709, 0.8006], ["Ga", "2i", 0.4388, 0.8055, 0.919], ["O", "2i", 0.0195, 0.8168, 0.3761], ["O", "2i", 0.206, 0.3734, 0.7632], ["O", "2i", 0.2171, 0.7409, 0.6383], ["O", "2i", 0.2425, 0.0155, 0.8984], ["O", "2i", 0.292, 0.2423, 0.2027], ["O", "2i", 0.3016, 0.6359, 0.9123], ["O", "2i", 0.377, 0.5223, 0.371], ["O", "2i", 0.4104, 0.801, 0.1143], ["O", "2i", 0.4368, 0.8973, 0.3849]], "relaxed_in": "r²SCAN", "starting_structure": "a calculated one from the Materials Project"}, "ground_state": {"method": "r²SCAN", "program": "our DFT code", "energy_above_hull_meV_per_atom": 0, "magnetic_order": "none"}, "notes_on_the_results": {"notes": ["Charges from +4 to −2 were calculated, in a supercell of 96 atoms whose images lie 11.8 Å apart. There, at one mean-value k-point, away from Γ, VASP relaxed 136 defect structures with PBEsol, and then, with r²SCAN, the best at each charge that the defect held. A relaxation stops, often at its first step in the second functional, once it is predicted to gain under 4 meV more in the first or 8 meV in the second, and that gain is counted. One that runs out of steps may have up to 50 meV left. The size correction (after Kumagai and Oba) uses a static permittivity of 8.3 to 10.1 by axis. Each of three sites of Sr had its own search through the charges. The numbers here are for the site Sr2, on which the defect costs least in PBEsol at a charge of −2.", "The band edges are HSE06's, by our DFT code, 4.6 eV apart. Aligned by the mean electrostatic potential, HSE06's valence-band top lies 0.77 eV below r²SCAN's, and its conduction-band bottom 0.33 eV above r²SCAN's, whose gap is 3.53 eV with the supercell's settings. Unless it is said below, a deep level stays put while those edges move, so its depth changes by that edge's shift.", "The defect's levels aren't settled, since at a charge of +1, 0 and −1 a run didn't finish or didn't settle.", "The study goes on without counting those runs of the defect, so none of the numbers below is settled. That leaves no calculated state at a charge of +1, though one there may be stable. It may lie far lower, so any formation energy below may be far too high, and any charge beyond those that were calculated is a guess. As the Fermi level rises through the gap, the defect's charge goes from +3 to 0, then −1, then −2. (+3/0) isn't settled: at a charge of +1, a state that holds its electron may be missing. The charge of 0 may not be stable at all, since the state at a charge of +1 may lie lower. (0/−1) isn't settled: it comes out 0.73 eV above the valence-band top and 3.90 eV below the conduction-band bottom, but would move towards the trapped hole's level by as much as that one is too deep. The crossing (0/−2) doesn't depend on that, and lies 1.50 eV above the valence-band top. (−1/−2) lies 2.27 eV above the valence-band top and 2.37 eV below the conduction-band bottom: its hole traps itself on a single O (one with 1 Ga and 2 Sr neighbours). That comes from the closed shell's own orbital, counted from the band edge, which avoids the self-interaction that spreads such a carrier. This level moves with that edge, so HSE06's shift is no part of its depth.", "At a charge of −2, its 6 nearest O (at first 2.45 to 2.67 Å away) move by 0.1 to 0.5 Å outwards. At a charge of 0, one Ga atom nearby moves 1.2 Å away from the site, and then has 4 O at 1.76 to 1.99 Å, and two O have formed a bond of 1.52 Å. At a charge of +3, with one unpaired electron and 60% of the atoms' spin on one O, one O atom nearby moves 3.1 Å, into the empty site, and then has 2 O at 1.40 to 1.51 Å. At a charge of −1 the defect has the trapped hole. 87% of its orbital is on one O. The O's bond to Ga, of 1.79 Å, lengthens by 0.08 Å, and its 2 bonds to Sr, of 2.34 to 2.43 Å, lengthen by between 0.19 and 0.21 Å. The O moves 0.18 Å relative to those neighbours.", "Formation energy, not settled: 3.10 eV with the Fermi level in mid-gap (2.59 eV at the valence-band top and −1.53 eV at the conduction-band bottom), under the conditions of growth that favour the defect most, with a chemical potential, counted from the element at 0 K, of −5.22 eV for Sr, in equilibrium with O₂ gas at 1000 K and 1 bar and solid SrGa₂O₄ from the Materials Project. Under the conditions that favour it least, it costs 3.03 eV more. Where the energy is below zero, the defect would form until it had moved the Fermi level.", "At a charge of −1 the defect can capture an electron from the conduction-band bottom, which frees 2.37 eV. Its luminescence isn't settled, since its levels aren't, so these numbers are only for information. The atoms then move, by 3.4 amu^½ Å in mass-weighted distance, and give 1.19 eV to phonons, so the emission peaks at 1.17 eV. Of that relaxation, 0.37 eV is the correction for the cell's size, mostly for the ions' polarisation beyond it. The motion and its forces are only those within the cell. By the forces that set off that motion, the phonons' mean energy is 45 meV, and so the Huang–Rhys factor is 26. That makes the band 0.55 eV wide at half its height in the cold, and 0.65 eV at 300 K. The two states' parabolas cross 0.29 eV up, which is the classical barrier to capture without light. Any error in HSE06's gap passes into these energies.", "At a charge of 0 at least one starting structure didn't settle, or rearranged the whole cell, and is left out. At a charge of 0 or above, the vacancy's holes can bond the anions around it in many ways. So further starting structures brought those anions together, or moved one towards the empty site. The most promising new structures, if any, were also relaxed in r²SCAN, and count where it finds them clearly lower. A still lower one isn't ruled out.", "The levels on the other sites are only for information, and are from r²SCAN's energies, counted from HSE06's valence-band top. On Sr3 it costs 0.18 eV less in mid-gap, and has (+2/−1) unsettled at 0.85 eV; (−1/−2) at 2.51 eV, though that isn't settled. On Sr1 it costs 0.31 eV more in mid-gap, and has (+2/−1) unsettled at 0.87 eV; (−1/−2) at 2.20 eV, though that isn't settled. On Sr3 and Sr1 the levels aren't settled, since at a charge of −1 a run didn't finish or didn't settle. So a lower state on another site may have been missed.", "These further numbers aren't settled. By r²SCAN's own states, at +4, +3, +2, 0 and −2, without the trapped one, (+3/0) lies 0.71 eV above the valence-band top. With a calculated band mass of 0.38 free-electron masses, a hydrogen-like model would bind the electron at a charge of +1 by roughly 0.24 eV."], "on_the_method": {"known_error": "This sort of defect wasn't checked systematically, but donors' levels deeper than 0.1 eV were 0.4 eV from measured ones on average, and anion vacancies' 0.6 eV; formation energies were 0.5 eV off for Schottky and Frenkel pairs, nearly all in halides, and a like calculation of neutral oxygen vacancies was 0.8 eV off."}}, "run_times": {"this_property": ["Our DFT code, r²SCAN single point (32 atoms, 24 k-points): 13 s on 4 vCPUs (Intel Xeon 6975P-C).", "Our DFT code, HSE06 single point with band energies (32 atoms, 12 k-points, bands at 7 k-points): 5.2 min on 16 vCPUs (AMD EPYC).", "Our DFT code, r²SCAN single point with band energies (32 atoms, 60 k-points, bands at 4 k-points): 36 s on 4 vCPUs (AMD EPYC 9R45).", "Our DFT code, r²SCAN DFPT Γ-point phonons, permittivity and Born charges with their ground state (32 atoms, 24 k-points, further k-points of its own for the field's response): 2.4 min on 16 vCPUs (AMD EPYC).", "pydefect, finite-size charge corrections, 129 runs: 1 to 6 s each on 4 vCPUs, summing to 5.6 min.", "Its runs, timed or not, include those on the perfect crystal, and any on an element, but not those behind its hull of competing phases."]}}